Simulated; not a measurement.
{"step": "ScBr3* + H* → ScBr2* + HBr*", "face": "ScSi(010)", "about": "Part of a network of reactions for the thermal atomic layer deposition of ScSi on itself. The slab was cut from the crystal at rev-vdW-DF2's lattice (a = 3.975, b = 9.870, c = 3.658 Å), and is 7.6 Å thick, with its lowest 50% of atoms held and Sc and Si outermost. In rev-vdW-DF2 it had the lowest surface energy of 26 endings of 9 low-index faces that aren't polar, each in its smallest cell, at chemical potentials midway between those of the film's equilibria with its two neighbouring solids. In rev-vdW-DF2's tests of this slab with Cl, CO and an adatom, a finer k-mesh than the energies' moved an energy of adsorption by up to 0.01 eV (0.6%), a wider cell (where the site was the same) by 0.007 eV (0.3%), and more held layers by 0.02 eV (1.1%), where the percentages are of those energies' mean size. Its low work function can bring the program's warning of density in the vacuum, but 7.5 Å more vacuum moved the energies of HN(CH₃)₂, CH₃ and Br by at most 0.001 eV (0.1% of their binding).", "method": "Plane-wave PAW DFT in our DFT code. rev-vdW-DF2 made the structures and vibrations, from starts that learned potentials proposed, and r²SCAN+rVV10, optB88-vdW and RPBE are single points on those structures. optB88-vdW is close kin to rev-vdW-DF2, so their agreement shows little, and RPBE has no dispersion, so it binds large fragments too weakly. A star marks what is adsorbed. Each fragment is alone in its cell on a clean face, where a film that grows is crowded and rough. Energies are electronic, with no zero-point energy unless they say so. The slab is Sc32Si32, with its lowest 32 atoms held, in a cell of 1.16 nm² by 22.5 Å, with a dipole correction. Its k-mesh is 2×2 shifted for structures and 3×3 for energies, which are extrapolated from a Gaussian smearing of 0.2 eV. Each energy had a search for lower electronic states. rev-vdW-DF2's also tested for a magnet, and the other methods have spin only where it found one. Wavenumbers are with the slab held still, so by the reduced mass the stretch of a bond to one of its atoms is too low, by up to about half where that atom is much the lighter. Reactants and products are each at their lowest found, and apart, from runs that aren't among those timed here. For a metal complex that any cycle doses, a whole silane, H2, O2, O3 and N2O, that is only among the forms in which it lands from the gas. Atoms count as bonded within 1.22 times the sum of their covalent radii plus 0.1 Å, and hollows of different stacking aren't told apart.", "search": "The learned potential PET-MAD began 36 scans and 80 guesses with the bonds half made, and refined the lowest. DFT tried 1 of the lowest paths, and a lower one may exist. Moves between sites and conformers are taken to be faster than the step. One calculator jumped between all these structures, which is the likely cause of any warning on its trajectory's energy.", "known_errors": ["Against 15 barriers of small molecules on Ru, Rh, Ir and NiAl, derived from measurements (three are those of functionals that match molecular beams, one of them RPBE), the mean absolute error was 0.41 eV (46% of the mean size) in rev-vdW-DF2, 0.50 (55%) in r²SCAN+rVV10, 0.35 (39%) in optB88-vdW and 0.16 (18%) in RPBE. On average rev-vdW-DF2 put the 7 from the gas 0.56 eV (77%) too low, the 5 splittings on the surface 0.29 eV (31%) too low and the 3 recombinations 0.28 eV (22%) too high. In rev-vdW-DF2, 29 differences between them of over 0.2 eV (0.87 on average) were 58% off, and 86% had the right sign. So rev-vdW-DF2 missed our pass mark (0.2 eV and 25%, with differences under 50% off and 85% right in sign). RPBE met it. Trends between faces are barely tested. No measured case had a halogen, a precursor or a large ligand, or was on Mo or a silicide.", "In all 26 whole reactions that were checked against tabulated enthalpies (of metal halides, carbonyls and RuO₄), all four methods put the way from the gaseous precursor to the film too far uphill, by a mean 1.6 to 1.9 eV a molecule (47% to 57% of the mean size). Their spread doesn't show this error, and how it's shared among the steps is unknown.", "A random 162 steps were searched again on PET-MAD alone, about three times as hard and from another seed. In rev-vdW-DF2 its top was over 0.1 eV lower (about 14% of a typical barrier) in 24, and that much higher in 11. Only 10 of the lower ones were converged saddles that lead to the products, and those were at most 0.5 eV lower.", "As a test of the program alone, VASP made r²SCAN+rVV10 single points on the same structures for 1099 steps of smaller fragments without spin. Its barriers differed from our DFT code's by a mean 0.004 eV (0.6% of their mean size), and by at most 0.03."], "outcome": "On the lowest proposed path DFT couldn't converge this step's saddle, so the barrier is only an estimate, which may be too high or too low. The top is no stationary point: DFT relaxed it with its reacting coordinates held where PET-MAD's path was highest, and with springs on any other bond within the adsorbate that was about to part. ", "reaction_energy_eV": {"rev-vdW-DF2": 3.15, "r²SCAN+rVV10": 3.24, "optB88-vdW": 3.23, "RPBE": 2.99, "range": "0.25 eV, 8% of their mean size (0.09 eV without RPBE)", "signs": "agree"}, "in_rev-vdW-DF2": {"apart": {"ScBr3*": "Sc to 4 Sc and 1 Si; Br to 1 Sc (×2); Br to 2 Sc", "H*": "H to 2 Sc", "ScBr2*": "Sc to 4 Sc and 1 Si; Br to 1 Sc (×2)", "HBr*": "Br to 2 Sc"}, "at_the_top": {"bonds_to_the_slab_Å": {"Sc1–Si(s)": [2.61], "Sc1–Sc(s)": [3.35, 3.37, 3.38, 3.46], "Br2–Sc(s)": [2.73], "Br3–Sc(s)": [2.73], "Br4–Sc(s)": [2.84]}, "own_bonds_Å": {"Sc1–Br2": 2.61, "Sc1–Br3": 2.6, "Br4–H5": 1.46}, "bader_charge_e": -0.62, "bader_charges_e": {"Sc1": 1.11, "Br2": -0.74, "Br3": -0.75, "Br4": -0.31, "H5": 0.07}, "work_function_eV": {"clean": 2.93, "with_it": 3.6}, "d_band_centre_of_the_bonded_atoms_when_clean_eV": 1.37, "moment_of_the_cell_μB": 1.81, "largest_move_of_a_slab_atom_Å": 0.13, "wavenumbers_cm-1": "519i 195i 23 32 33 51 55 78 98 106 131 136 226 278 1924"}}, "notes": ["In rev-vdW-DF2, r²SCAN+rVV10, optB88-vdW, RPBE the top lies below the reactants or the products, so the barrier is only the rise to the higher of those."], "run_times": ["a search for a fragment's poses with the learned potential PET-MAD (68 atoms): 684 s on 16 vCPUs (Intel Xeon).", "a search for a step's saddles with the learned potential PET-MAD (69 atoms): 591 s on 16 vCPUs (Intel Xeon).", "rev-vdW-DF2 search for a saddle and its ends in our DFT code, with the learned potential PET-MAD choosing the steps (69 atoms): 757 s on 16 vCPUs (Intel Xeon).", "rev-vdW-DF2 relaxation of a slab in our DFT code (64 atoms): 66 s on 16 vCPUs (Intel Xeon).", "rev-vdW-DF2 single point on a slab in our DFT code, with a search for lower electronic states, 3 runs (64 to 69 atoms): 38 to 241 s each on 16 vCPUs (AMD EPYC, Intel Xeon).", "r²SCAN+rVV10 single point on a slab in our DFT code, with a search for lower electronic states, 2 runs (64 to 69 atoms): 267 to 676 s each on 16 vCPUs (Intel Xeon).", "optB88-vdW single point on a slab in our DFT code, with a search for lower electronic states, 2 runs (64 to 69 atoms): 47 to 520 s each on 16 vCPUs (AMD EPYC, Intel Xeon).", "RPBE single point on a slab in our DFT code, with a search for lower electronic states, 2 runs (64 to 69 atoms): 60 to 139 s each on 16 vCPUs (AMD EPYC, Intel Xeon).", "rev-vdW-DF2 force constants of an adsorbate by finite differences in our DFT code (69 atoms): 771 s on 16 vCPUs (Intel Xeon)."]}